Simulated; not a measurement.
{"material": "amorphous HfO₂", "defect": "Hf vacancy", "method": "These results are calculated by density functional theory, in the hybrid HSE06 unless a key names another functional. The film is modelled by 6 periodic cells, with no surface, which were chosen from 12 for a low energy and a wide gap. First the learned potential PET-MAD-S 1.6 quenched them from the melt at about 70 K/ps, with springs to keep hot anions from pairing. r²SCAN then aged each by keeping whichever of over 100 local disturbances lowered it, and r²SCAN+rVV10 relaxed it to zero stress. Plain r²SCAN then relaxed its atoms once more. Each site is a random Hf atom of a cell. The film only relaxes about the defect, and isn't melted or annealed with it. The search can move the defect by a bond or more, and to another place at each charge. Our plane-wave PAW DFT code relaxed each charge at fixed volume and spin, first in r²SCAN (500 eV) from distorted starts and from the neighbouring charges' structures, and then in HSE06 (450 eV) from the best of those, at Γ. Spin–orbit coupling and zero-point motion are left out. Charged cells have Kumagai and Oba's correction, and vertical levels that of Gake et al., both in our own code, with the film's dielectric constants from perturbation theory in r²SCAN, at Γ in one to three of its cells.", "known_error": "In our tests, mostly on vacancies, H and main-group guests in oxides and nitrides, a site's thermodynamic level in HSE06 moved by 0.05 eV in VASP at the same structures (root mean square), by 0.2 in a cell four times as large, and by 0.2 with 60% more starts, which moved a mean of six sites by 0.1. Most hardly moved, and a few by 1 eV or more. Those starts moved HSE06's vertical levels by 0.4 eV, and formation energies in both HSE06 and r²SCAN by 0.2, apart from two sites in Si₃N₄. Where we compared them, HSE06's gaps of such cells lay from about 1.5 eV under measured ones (SiO₂ and AlN) to about 1 over (Nb₂O₅), so whether a level near an edge is in a real film's gap isn't settled.", "check_against_measurements": "In HSE06, eleven vertical levels in amorphous oxides were 0.9 eV from measured absorption, photoemission and detrapping energies (root mean square), which misses our bar of 0.6, though an absorption also has the attraction that these leave out. The error in a change was 1.2 eV, against 2.1 for predicting none. HSE06's thermodynamic levels in two silicate glasses failed against redox potentials in melts: under 80% of pairs were in order, and changes were worse than predicting none. A melt compensates each charge and these cells don't, and the errors follow the defect's charge, by about 1 eV for each unit.", "warnings": [], "definitions": "A level is the Fermi level at which two relaxed charges are equal in energy, whatever barrier lies between them. A vertical level keeps the atoms of its first charge, and has no attraction between electron and hole. Each method's edges are its own highest filled and lowest empty levels of the same cell with nothing added. They can be tail states, and they and the film's own traps can lie on the miscoordinated atoms that a fast quench leaves. U is the level at which a charge gains an electron less that at which it loses one. It is given only at sites where every carrier is on or beside the defect, so its mean needn't be the difference of the mean levels. A carrier counts as spread if under about half of it lies in a sphere of 15 atoms' volume. So small a cell can't hold a shallow, hydrogen-like state. A state with no unpaired electron is spin-restricted. Each method has its own state of each charge, which is the lowest that it found, except that one with a spread carrier has to be 0.7 eV lower to count, and one with a carrier trapped elsewhere 0.5 eV. Charges that weren't tried can be lower, as the film itself can trap further carriers. A bond is any contact within 0.45 Å of the covalent radii's sum that no third atom bridges at over 80°. Formation energies have the Fermi level at the method's own valence edge, and exchange atoms with hcp Hf. They leave out what the glass itself gained, where undoing the defect shows a gain. An atom's spin or share is that in its Voronoi cell.", "charges_tried": ["−2", "−3", "−4"], "site": "3 of 6", "place_angstrom": [1.99, 2.65, 5.27], "bonds_of_the_Hf_that_was_there_in_r2scan": "O at 2.04, O at 2.07, O at 2.10, O at 2.16, O at 2.18, O at 2.20, O at 2.24 Å", "the_host_cells_atoms_by_number_of_bonds_in_r2scan": {"Hf": {"5": 1, "6": 13, "7": 21, "8": 1}, "O": {"2": 1, "3": 49, "4": 21, "5": 1}}, "structure_before_relaxing_made_from_the_r2scan_host": {"lattice_angstrom": [[10.938, -0.028, -0.03], [-0.025, 11.198, -0.152], [-0.032, -0.155, 10.97]], "positions_angstrom": {"Hf1": [6.68, 6.66, 3.52], "Hf2": [5.98, 1.16, 1.39], "Hf3": [10.53, 9.28, 6.73], "Hf4": [8.79, 0.35, 9.76], "Hf5": [5.12, 8.15, 1.07], "Hf6": [5.06, 5.29, 9.14], "Hf7": [2.03, 9.23, 1.51], "Hf8": [10.78, 1.2, 7.3], "Hf9": [0.88, 11.02, 4.26], "Hf10": [2.1, 4.07, 8.31], "Hf11": [7.64, 8.37, 9.2], "Hf12": [6.44, 10.15, 6.79], "Hf13": [2.28, 2.23, 1.56], "Hf14": [10.41, 8.07, 0.11], "Hf15": [1.04, 5.84, 5.53], "Hf16": [5.57, 2.1, 8.78], "Hf17": [10.15, 6.3, 8.27], "Hf18": [4.31, 5.18, 5.21], "Hf19": [4.87, 4.41, 1.29], "Hf20": [6.79, 6.37, 6.71], "Hf21": [10.22, 4.42, 2.96], "Hf22": [9.7, 7.99, 3.35], "Hf23": [2.2, 5.89, 10.92], "Hf24": [1.15, -0.02, 10.28], "Hf25": [4.48, 10.11, 9.85], "Hf26": [7.17, 3.62, 3.73], "Hf27": [3.73, 8.35, 4.34], "Hf28": [8.8, 1.16, 4.87], "Hf29": [8.14, 5.59, 0.51], "Hf30": [3.17, 10.43, 6.83], "Hf31": [6.45, 10.24, 3.34], "Hf32": [9.12, 10.87, 1.59], "Hf33": [5.0, 1.33, 5.14], "Hf34": [8.44, 3.49, 8.12], "Hf35": [10.64, 3.07, 10.77], "O36": [4.13, 3.11, 4.81], "O37": [10.12, 0.3, 3.44], "O38": [2.72, 10.81, 8.86], "O39": [5.93, 8.7, 10.24], "O40": [3.45, 8.84, 10.97], "O41": [2.77, 8.72, 6.07], "O42": [6.44, 3.84, 8.11], "O43": [6.55, 6.6, 8.76], "O44": [6.88, 2.2, 5.1], "O45": [9.47, 10.98, 6.2], "O46": [2.85, 4.48, 1.15], "O47": [9.28, 4.02, 1.08], "O48": [10.67, 6.25, 3.95], "O49": [9.57, 6.83, 1.56], "O50": [7.49, 10.39, 8.51], "O51": [5.23, 0.78, 10.31], "O52": [7.72, 0.53, 11.42], "O53": [2.3, 9.81, 3.5], "O54": [0.19, 7.32, 6.65], "O55": [2.79, 6.46, 4.64], "O56": [10.61, 10.83, 8.56], "O57": [3.47, 7.97, 2.3], "O58": [5.57, 10.28, 1.34], "O59": [8.95, 9.64, -0.3], "O60": [5.37, 0.91, 7.2], "O61": [8.14, 7.46, 4.57], "O62": [7.1, 8.33, 7.02], "O63": [10.7, 9.17, 4.68], "O64": [1.09, 4.36, 10.06], "O65": [9.1, 3.02, 3.86], "O66": [0.47, 6.8, 9.77], "O67": [8.19, 9.33, 2.62], "O68": [4.89, 10.07, 5.2], "O69": [5.29, 7.09, 5.11], "O70": [1.27, 7.32, 1.15], "O71": [0.41, 4.92, 7.39], "O72": [1.51, 1.97, 10.61], "O73": [8.54, 5.43, 7.22], "O74": [4.37, 6.29, 0.14], "O75": [7.69, 0.67, 2.88], "O76": [10.01, 2.09, 9.04], "O77": [4.01, 3.38, 8.98], "O78": [9.32, 4.5, 9.63], "O79": [0.77, 4.07, 4.46], "O80": [5.13, 5.16, 3.13], "O81": [9.46, 8.28, 8.15], "O82": [4.26, 2.41, 1.27], "O83": [7.54, 1.86, 9.11], "O84": [6.68, 6.8, 1.4], "O85": [0.9, 9.48, -0.3], "O86": [7.26, 10.9, 5.1], "O87": [6.61, 5.03, 5.09], "O88": [9.15, 2.34, 6.62], "O89": [2.61, 4.49, 6.27], "O90": [5.66, 8.41, 3.12], "O91": [1.95, 1.58, 3.46], "O92": [3.05, 0.81, 5.67], "O93": [2.23, 11.33, 0.97], "O94": [5.2, 0.71, 3.31], "O95": [0.23, 1.56, 5.35], "O96": [3.02, 5.78, 8.99], "O97": [1.09, 10.68, 6.47], "O98": [4.92, 5.58, 7.08], "O99": [10.31, 0.84, 0.31], "O100": [0.56, 3.38, 1.78], "O101": [10.72, 9.29, 1.93], "O102": [6.3, 4.62, -0.23], "O103": [8.11, 5.24, 2.87], "O104": [4.79, 9.66, 7.92], "O105": [6.48, 3.09, 1.97], "O106": [8.74, 6.89, 10.13], "O107": [1.59, 2.31, 7.4]}}, "gap_in_hse06_ev": 5.76, "gap_in_r2scan_ev": 4.62, "levels": [{"charges": "−2/−3", "above_valence_edge_in_hse06_ev": 2.37, "below_conduction_edge_in_hse06_ev": 3.39, "above_valence_edge_in_r2scan_ev": 1.43, "notes_on_hse06": ["Here a carrier lies mainly on the film's atoms beyond the defect's first neighbours at charge −2, in a trap that the film has anyway or that the defect made, or the defect has moved."]}, {"charges": "−3/−4", "above_valence_edge_in_hse06_ev": 1.6, "below_conduction_edge_in_hse06_ev": 4.16, "above_valence_edge_in_r2scan_ev": 0.83}, {"charges": "−2/−4", "above_valence_edge_in_hse06_ev": 1.98, "below_conduction_edge_in_hse06_ev": 3.77, "above_valence_edge_in_r2scan_ev": 1.13, "notes_on_hse06": ["Here a carrier lies mainly on the film's atoms beyond the defect's first neighbours at charge −2, in a trap that the film has anyway or that the defect made, or the defect has moved."]}], "vertical_levels": [{"from_charge": "−3", "to_charge": "−4", "above_valence_edge_in_hse06_ev": 3.7, "below_conduction_edge_in_hse06_ev": 2.06}], "states_in_hse06": [{"charge": "−2", "unpaired_electrons": 0, "carriers": "some trapped elsewhere in the film", "lowest_of_the_charges_tried_at_fermi_levels": "below 1.98 eV", "formation_energy_in_r2scan_ev": 14.31, "correction_included_in_hse06_ev": 1.46, "new_bonds_between_anions": ["O52–O99 at 1.46 Å"], "trapped_pairs": [{"what": "two holes, in a new bond", "mainly_on": [{"atom": "O52", "from_where_the_vacancy_was_made_angstrom": 7.3, "bonds": "O at 1.46, Hf at 2.11, Hf at 2.31 Å"}, {"atom": "O99", "from_where_the_vacancy_was_made_angstrom": 6.1, "bonds": "O at 1.46, Hf at 2.21, Hf at 2.26, Hf at 2.43 Å"}]}], "other_minima": [{"uncorrected_energy_over_this_in_hse06_ev": 0.65, "unpaired_electrons": 0, "carriers": "on or beside the defect"}, {"uncorrected_energy_over_this_in_hse06_ev": 0.66, "unpaired_electrons": 0, "carriers": "on or beside the defect"}, {"uncorrected_energy_over_this_in_hse06_ev": 0.83, "unpaired_electrons": 2}, {"uncorrected_energy_over_this_in_hse06_ev": 2.23, "unpaired_electrons": 2}, {"uncorrected_energy_over_this_in_hse06_ev": 2.32, "unpaired_electrons": 2, "carriers": "on or beside the defect"}], "unpaired_electrons_tried_in_either_method": [0, 2], "starts": {"HSE06": 6, "r²SCAN": 32}, "largest_force_ev_per_angstrom": 0.039, "relaxed_positions_of_atoms_that_moved_over_0.15_angstrom": {"Hf1": [6.55, 6.86, 3.5], "Hf2": [6.02, 1.35, 1.32], "Hf3": [10.62, 9.02, 6.83], "Hf4": [8.9, 0.11, 9.55], "Hf5": [5.09, 8.46, 1.11], "Hf7": [1.99, 9.07, 1.62], "Hf8": [10.94, 1.01, 7.41], "Hf9": [1.32, 11.47, 3.72], "Hf10": [2.24, 3.86, 8.1], "Hf11": [7.55, 8.23, 9.2], "Hf12": [7.02, 10.62, 6.84], "Hf13": [2.2, 2.61, 1.62], "Hf14": [10.42, 7.92, 0.21], "Hf15": [1.08, 5.53, 5.47], "Hf16": [5.43, 1.97, 8.45], "Hf17": [10.2, 6.03, 8.17], "Hf20": [6.92, 6.56, 6.58], "Hf21": [10.15, 4.66, 2.87], "Hf22": [9.63, 7.99, 3.57], "Hf23": [2.14, 5.76, 10.74], "Hf24": [1.59, -0.2, 10.53], "Hf25": [4.98, 10.29, 9.84], "Hf26": [6.97, 3.65, 3.85], "Hf28": [9.13, 1.42, 4.67], "Hf29": [7.95, 5.71, 0.72], "Hf30": [3.2, 10.85, 6.99], "Hf31": [6.63, 10.56, 3.6], "Hf32": [9.23, 10.68, 1.67], "Hf33": [4.38, 1.48, 4.79], "Hf34": [8.44, 3.33, 7.87], "Hf35": [10.48, 3.11, 10.66], "O36": [4.83, 3.38, 4.48], "O37": [10.34, 0.6, 3.08], "O38": [3.09, 10.92, 9.11], "O39": [5.64, 8.37, 10.06], "O40": [3.48, 9.44, 11.21], "O41": [3.44, 9.09, 6.21], "O42": [6.51, 3.68, 8.35], "O43": [6.73, 6.49, 8.64], "O44": [7.12, 2.05, 4.97], "O45": [9.24, 10.64, 7.39], "O47": [9.17, 4.17, 0.89], "O48": [10.59, 6.33, 4.13], "O49": [9.67, 6.71, 1.74], "O50": [7.17, 10.23, 9.09], "O51": [5.46, 1.07, 10.29], "O52": [7.9, 1.27, 11.0], "O53": [2.1, 9.57, 3.63], "O54": [0.37, 7.15, 6.75], "O56": [10.91, 11.11, 9.2], "O58": [5.87, 10.43, 0.86], "O59": [9.1, 9.76, -0.2], "O60": [4.32, 1.69, 6.84], "O61": [8.0, 7.46, 4.75], "O62": [7.02, 8.58, 7.13], "O63": [10.43, 9.12, 4.93], "O64": [1.19, 4.11, 9.93], "O65": [9.0, 3.22, 3.69], "O66": [0.35, 6.61, 9.81], "O68": [5.54, 10.9, 5.3], "O71": [0.49, 4.69, 7.29], "O72": [1.18, 1.74, 10.97], "O73": [8.55, 5.3, 7.02], "O75": [7.72, 0.66, 2.55], "O76": [9.71, 2.0, 8.98], "O78": [9.45, 4.41, 9.29], "O79": [0.61, 4.11, 4.23], "O80": [5.02, 5.49, 3.04], "O81": [9.39, 7.97, 8.16], "O82": [4.19, 2.5, 1.17], "O83": [7.35, 1.3, 7.96], "O84": [6.61, 7.17, 1.47], "O85": [0.91, 9.35, -0.21], "O86": [8.08, 10.85, 5.03], "O87": [6.61, 5.21, 5.05], "O88": [9.49, 2.33, 6.47], "O89": [2.77, 4.41, 6.2], "O90": [5.56, 8.84, 3.24], "O91": [2.52, 1.89, 3.46], "O92": [2.78, 0.37, 5.33], "O93": [1.73, 11.23, 1.55], "O94": [5.19, 0.7, 3.09], "O95": [0.09, 0.81, 5.42], "O97": [1.14, 10.38, 7.13], "O98": [5.1, 5.59, 7.06], "O99": [9.31, 1.31, 0.49], "O100": [0.45, 3.66, 1.63], "O101": [10.67, 9.13, 2.05], "O102": [6.29, 4.85, -0.12], "O103": [7.88, 5.37, 2.82], "O104": [5.16, 10.82, 7.85], "O105": [6.4, 3.23, 1.99], "O106": [8.61, 6.96, 10.42], "O107": [1.66, 1.96, 7.86]}}, {"charge": "−3", "unpaired_electrons": 1, "carriers": "on or beside the defect", "formation_energy_in_r2scan_ev": 15.74, "correction_included_in_hse06_ev": 1.91, "atoms_with_most_spin": [{"atom": "O79", "spin": 0.75, "from_where_the_vacancy_was_made_angstrom": 2.5, "bonds": "Hf at 2.06, Hf at 2.10 Å"}, {"atom": "O48", "spin": 0.21, "from_where_the_vacancy_was_made_angstrom": 4.4, "bonds": "Hf at 2.11, Hf at 2.14, Hf at 2.21 Å"}], "other_minima": [{"uncorrected_energy_over_this_in_hse06_ev": -0.31, "unpaired_electrons": 1, "carriers": "some trapped elsewhere in the film"}, {"uncorrected_energy_over_this_in_hse06_ev": 1.08, "unpaired_electrons": 1}], "unpaired_electrons_tried_in_either_method": [1], "starts": {"HSE06": 4, "r²SCAN": 19}, "largest_force_ev_per_angstrom": 0.041, "relaxed_positions_of_atoms_that_moved_over_0.15_angstrom": {"Hf1": [6.57, 6.82, 3.48], "Hf2": [6.09, 1.24, 1.32], "Hf3": [10.61, 9.08, 6.9], "Hf4": [8.93, 0.06, 9.65], "Hf5": [5.07, 8.37, 1.08], "Hf7": [1.99, 9.1, 1.61], "Hf8": [10.88, 1.0, 7.34], "Hf9": [1.34, 11.55, 3.71], "Hf10": [2.22, 3.86, 8.11], "Hf11": [7.57, 8.23, 9.24], "Hf12": [7.03, 10.57, 6.91], "Hf13": [2.24, 2.53, 1.56], "Hf14": [10.42, 7.92, 0.23], "Hf15": [1.12, 5.73, 5.61], "Hf16": [5.42, 1.93, 8.55], "Hf17": [10.16, 6.01, 8.25], "Hf20": [6.93, 6.54, 6.6], "Hf21": [10.05, 4.63, 2.73], "Hf22": [9.65, 8.03, 3.52], "Hf23": [2.15, 5.78, 10.74], "Hf24": [1.35, -0.12, 10.5], "Hf25": [4.85, 10.24, 9.86], "Hf26": [6.95, 3.63, 3.83], "Hf28": [9.09, 1.32, 4.6], "Hf29": [7.93, 5.64, 0.65], "Hf30": [3.17, 10.91, 6.95], "Hf31": [6.7, 10.44, 3.6], "Hf33": [4.74, 1.45, 4.93], "Hf34": [8.4, 3.28, 7.89], "Hf35": [10.56, 2.97, 10.64], "O36": [4.81, 3.38, 4.47], "O37": [10.32, 0.54, 3.07], "O38": [2.94, 10.85, 9.1], "O39": [5.64, 8.35, 10.04], "O40": [3.47, 9.29, 11.18], "O41": [3.46, 9.14, 6.2], "O42": [6.49, 3.66, 8.39], "O43": [6.72, 6.46, 8.66], "O44": [6.97, 2.03, 5.0], "O45": [9.15, 10.62, 7.33], "O47": [9.15, 4.05, 0.84], "O48": [10.58, 6.22, 4.17], "O49": [9.69, 6.61, 1.74], "O50": [7.19, 10.21, 9.07], "O51": [5.32, 1.01, 10.35], "O52": [7.85, 0.71, 11.28], "O53": [2.14, 9.62, 3.62], "O54": [0.44, 7.21, 6.85], "O55": [2.77, 6.63, 4.77], "O56": [10.91, 10.86, 8.88], "O58": [5.8, 10.34, 0.92], "O60": [4.35, 1.69, 6.92], "O61": [8.02, 7.44, 4.69], "O62": [6.99, 8.54, 7.14], "O63": [10.4, 9.03, 4.99], "O64": [1.13, 4.18, 9.88], "O65": [9.0, 3.21, 3.73], "O66": [0.38, 6.66, 9.8], "O68": [5.62, 10.78, 5.34], "O70": [1.34, 7.2, 1.11], "O71": [0.46, 4.73, 7.29], "O73": [8.52, 5.26, 7.05], "O75": [7.78, 0.71, 2.76], "O76": [9.7, 1.92, 8.98], "O78": [9.45, 4.33, 9.29], "O79": [0.69, 4.37, 4.12], "O80": [5.02, 5.46, 3.02], "O81": [9.33, 7.91, 8.1], "O83": [7.31, 1.31, 8.01], "O84": [6.66, 7.11, 1.43], "O85": [0.89, 9.37, -0.18], "O86": [8.09, 10.81, 5.05], "O87": [6.63, 5.2, 5.02], "O88": [9.39, 2.29, 6.45], "O90": [5.6, 8.75, 3.22], "O91": [2.11, 2.12, 3.46], "O92": [2.97, 0.47, 5.21], "O93": [1.83, 11.33, 1.52], "O94": [5.26, 0.62, 3.14], "O95": [0.07, 0.88, 5.36], "O97": [1.15, 10.46, 6.85], "O98": [5.12, 5.54, 7.04], "O100": [0.41, 3.54, 1.61], "O101": [10.7, 9.1, 2.04], "O102": [6.26, 4.79, -0.13], "O103": [7.88, 5.3, 2.77], "O104": [5.11, 10.8, 7.89], "O106": [8.68, 6.82, 10.35], "O107": [1.59, 1.99, 7.77]}}, {"charge": "−4", "unpaired_electrons": 0, "lowest_of_the_charges_tried_at_fermi_levels": "above 1.98 eV", "formation_energy_in_r2scan_ev": 16.57, "correction_included_in_hse06_ev": 2.81, "unpaired_electrons_tried_in_either_method": [0], "starts": {"HSE06": 2, "r²SCAN": 15}, "largest_force_ev_per_angstrom": 0.014, "relaxed_positions_of_atoms_that_moved_over_0.15_angstrom": {"Hf1": [6.56, 6.82, 3.5], "Hf2": [6.1, 1.3, 1.3], "Hf3": [10.56, 9.02, 6.83], "Hf4": [8.91, 0.08, 9.65], "Hf5": [5.09, 8.42, 1.13], "Hf7": [1.97, 9.08, 1.59], "Hf8": [10.87, 0.97, 7.36], "Hf9": [1.31, 11.47, 3.7], "Hf10": [2.19, 3.86, 8.1], "Hf11": [7.55, 8.25, 9.23], "Hf12": [6.99, 10.6, 6.88], "Hf13": [2.29, 2.55, 1.61], "Hf14": [10.4, 7.93, 0.21], "Hf15": [1.04, 5.58, 5.47], "Hf16": [5.37, 1.93, 8.48], "Hf17": [10.15, 6.0, 8.21], "Hf20": [6.9, 6.56, 6.6], "Hf21": [10.17, 4.63, 2.87], "Hf22": [9.62, 8.06, 3.49], "Hf23": [2.13, 5.76, 10.73], "Hf24": [1.34, -0.1, 10.53], "Hf25": [4.87, 10.27, 9.88], "Hf26": [6.97, 3.62, 3.87], "Hf28": [9.09, 1.37, 4.64], "Hf29": [7.99, 5.64, 0.71], "Hf30": [3.14, 10.81, 7.0], "Hf31": [6.65, 10.51, 3.61], "Hf33": [4.37, 1.44, 4.8], "Hf34": [8.39, 3.28, 7.89], "Hf35": [10.56, 2.95, 10.69], "O36": [4.83, 3.36, 4.52], "O37": [10.32, 0.59, 3.08], "O38": [2.94, 10.84, 9.13], "O39": [5.65, 8.38, 10.08], "O40": [3.48, 9.31, 11.21], "O41": [3.43, 9.06, 6.21], "O42": [6.46, 3.65, 8.38], "O43": [6.69, 6.49, 8.65], "O44": [7.12, 2.1, 5.07], "O45": [9.14, 10.61, 7.34], "O47": [9.22, 4.08, 0.88], "O48": [10.58, 6.35, 4.08], "O49": [9.66, 6.68, 1.7], "O50": [7.15, 10.23, 9.07], "O51": [5.34, 1.04, 10.31], "O52": [7.84, 0.74, 11.27], "O53": [2.1, 9.57, 3.61], "O54": [0.32, 7.15, 6.75], "O56": [10.88, 10.93, 8.94], "O58": [5.79, 10.39, 0.94], "O60": [4.27, 1.66, 6.86], "O61": [7.99, 7.49, 4.71], "O62": [6.95, 8.57, 7.13], "O63": [10.39, 9.12, 4.92], "O64": [1.12, 4.16, 9.91], "O65": [9.01, 3.22, 3.72], "O66": [0.36, 6.65, 9.78], "O68": [5.52, 10.86, 5.31], "O70": [1.32, 7.19, 1.09], "O71": [0.45, 4.7, 7.28], "O72": [1.57, 1.89, 10.78], "O73": [8.5, 5.26, 7.04], "O74": [4.25, 6.23, 0.05], "O75": [7.76, 0.76, 2.76], "O76": [9.66, 1.93, 9.01], "O78": [9.43, 4.33, 9.29], "O79": [0.61, 4.13, 4.25], "O80": [5.0, 5.45, 3.04], "O81": [9.3, 7.9, 8.1], "O83": [7.28, 1.3, 7.99], "O84": [6.62, 7.1, 1.45], "O85": [0.91, 9.36, -0.21], "O86": [8.04, 10.83, 5.05], "O87": [6.61, 5.21, 5.04], "O88": [9.45, 2.3, 6.48], "O89": [2.75, 4.44, 6.21], "O90": [5.57, 8.78, 3.25], "O91": [2.56, 1.87, 3.49], "O92": [2.77, 0.33, 5.33], "O93": [1.77, 11.29, 1.54], "O94": [5.24, 0.7, 3.12], "O95": [0.07, 0.83, 5.38], "O96": [3.0, 5.7, 8.86], "O97": [1.12, 10.35, 6.96], "O98": [5.1, 5.56, 7.05], "O100": [0.46, 3.49, 1.68], "O101": [10.68, 9.15, 2.0], "O102": [6.3, 4.81, -0.13], "O103": [7.9, 5.33, 2.81], "O104": [5.09, 10.79, 7.89], "O106": [8.64, 6.85, 10.36], "O107": [1.56, 1.97, 7.83]}}]}